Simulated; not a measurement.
{"formula": "Rb4In2S5", "space_group": "P-1", "property": "electric field gradients and quadrupole couplings", "method": {"name": "r²SCAN+rVV10", "program": "dft", "known_error": "In our tests on 74 crystals, 83 quadrupole couplings of various elements lay typically 10% from the measured ones, and within 25% four times in five, though small ones can be far off."}, "notes": ["The gradients are for atoms at rest. Vzz is the tensor's principal value of largest size. A coupling is the size of eQVzz/h, for the isotope's tabulated quadrupole moment Q (Stone, IAEA, INDC(NDS)-0833, 2021). A site's number counts its element's sites in the structure's order.", "Spin–orbit coupling is left out, which can move the gradients at and beside In. In our tests it moved some heavy elements' by next to nothing, and Bi's in Bi₂Se₃ by over half.", "The remaining notes are on the crystal's structure and ground state.", "The gap in r²SCAN+rVV10 is typically 20 to 30% too narrow, by our tests."], "caution": "Some of these results are doubtful; see the notes after them.", "structure": {"cell": {"a": 7.529, "b": 9.31, "c": 10.845, "alpha": 73, "beta": 70.46, "gamma": 85.87}, "sites": [["Rb", "2i", 0.0059, 0.2891, 0.4136], ["Rb", "2i", 0.0399, 0.6845, 0.0479], ["Rb", "2i", 0.27, 0.9716, 0.1616], ["Rb", "2i", 0.3813, 0.3204, 0.5887], ["In", "2i", 0.3761, 0.9078, 0.6714], ["In", "2i", 0.4698, 0.5041, 0.159], ["S", "2i", 0.2279, 0.0221, 0.8498], ["S", "2i", 0.2397, 0.6102, 0.3197], ["S", "2i", 0.2847, 0.0196, 0.4588], ["S", "2i", 0.3002, 0.6319, 0.7325], ["S", "2i", 0.3251, 0.3407, 0.0694]], "relaxed_in": "r²SCAN+rVV10", "starting_structure": "a calculated one from the Materials Project"}, "values": {"sites": {"Rb1": {"Vzz_1e21_V_per_m2": 3.53, "asymmetry": 0.59, "isotope": "87Rb", "quadrupole_coupling_size_MHz": 11.4, "highest_NQR_line_MHz": 6.02}, "Rb2": {"Vzz_1e21_V_per_m2": -1.91, "asymmetry": 0.62, "isotope": "87Rb", "quadrupole_coupling_size_MHz": 6.16, "highest_NQR_line_MHz": 3.27}, "Rb3": {"Vzz_1e21_V_per_m2": 5.19, "asymmetry": 0.57, "isotope": "87Rb", "quadrupole_coupling_size_MHz": 16.8, "highest_NQR_line_MHz": 8.83}, "Rb4": {"Vzz_1e21_V_per_m2": -3.34, "asymmetry": 0.4, "isotope": "87Rb", "quadrupole_coupling_size_MHz": 10.8, "highest_NQR_line_MHz": 5.53}, "In1": {"Vzz_1e21_V_per_m2": -11.7, "asymmetry": 0.65, "Vzz_axis": "towards a neighbouring S", "isotope": "115In", "quadrupole_coupling_size_MHz": 218, "highest_NQR_line_MHz": 35.0}, "In2": {"Vzz_1e21_V_per_m2": -9.67, "asymmetry": 0.55, "Vzz_axis": "towards a neighbouring S", "isotope": "115In", "quadrupole_coupling_size_MHz": 181, "highest_NQR_line_MHz": 29.3}, "S1": {"Vzz_1e21_V_per_m2": 12.1, "asymmetry": 0.21, "isotope": "33S", "quadrupole_coupling_size_MHz": 20.3, "highest_NQR_line_MHz": 10.2}, "S2": {"Vzz_1e21_V_per_m2": 11.4, "asymmetry": 0.16, "isotope": "33S", "quadrupole_coupling_size_MHz": 19.1, "highest_NQR_line_MHz": 9.59}, "S3": {"Vzz_1e21_V_per_m2": -8.3, "asymmetry": 0.83, "isotope": "33S", "quadrupole_coupling_size_MHz": 13.9, "highest_NQR_line_MHz": 7.72}, "S4": {"Vzz_1e21_V_per_m2": -9.46, "asymmetry": 0.67, "isotope": "33S", "quadrupole_coupling_size_MHz": 15.9, "highest_NQR_line_MHz": 8.51}, "S5": {"Vzz_1e21_V_per_m2": -9.21, "asymmetry": 0.38, "isotope": "33S", "quadrupole_coupling_size_MHz": 15.5, "highest_NQR_line_MHz": 7.91}}}, "ground_state": {"method": "r²SCAN+rVV10", "program": "dft", "energy_above_hull_meV_per_atom": 1, "magnetic_order": "none"}, "notes_on_the_results": {"notes": ["By Löwdin's projections, In1's p orbital along the axis of Vzz holds 0.58 electrons, and the two across it 0.53 each on average; In2's p orbital along the axis of Vzz holds 0.57 electrons, and the two across it 0.53 each on average. These counts move charge from anions to cations, so they compare only between sites with like neighbours, and to about 0.03 electron. In our tests an imbalance of under 0.2 electron followed the gradient poorly.", "Where the asymmetry is near 1, Vzz's sign and axis say little."]}, "run_times": {"this_property": ["r²SCAN+rVV10 single point with electric field gradients (22 atoms, 60 k-points): 19 s on 16 vCPUs (AMD EPYC).", "r²SCAN+rVV10 single point (22 atoms, 60 k-points): 33 s on 16 vCPUs (AMD EPYC).", "Together these used 14 vCPU-minutes."]}}